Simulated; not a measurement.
{"formula": "BaMg2Si2O7", "space_group": "C2/c", "property": "effective masses", "method": {"name": "r²SCAN without spin–orbit coupling or phonons, as the bare bands' conductivity masses, averaged over each edge's carriers at 300 K", "program": "The DFT code and BoltzTraP2 26.3.1", "known_error": "We have no test on bands as narrow as its holes', whose masses depend strongly on the functional, and whose real carriers often hop as small polarons, while in our tests the electrons' masses of 12 semiconductors were 8% off HSE06's."}, "notes": ["A carrier's mass is the harmonic mean over directions.", "The distance to the next band is the least at one k-point, among the states within 0.1 eV of the edge.", "Values are capped at 50 mₑ. A heavier mass is only rough, and the interpolation's noise can make it far too light.", "Coordinates of k are in the reciprocal axes of the conventional cell.", "The remaining notes are on the crystal's structure and ground state.", "The gap in r²SCAN is typically 20 to 30% too narrow, by our tests."], "values": {"electron_mass_mₑ": 0.44, "electron_masses_by_direction_mₑ": {"at 3° from a": 0.43, "along b": 0.44, "at 3° from the normal to the ab plane": 0.45}, "electron_density_of_states_mass_mₑ": 0.43, "effective_density_of_conduction_states_at_300_K_per_cm3": 7.2e+18, "conduction_bottom_at": "Γ", "distance_to_the_next_conduction_band_eV": 0.79, "hole_mass_mₑ": 12, "hole_masses_by_direction_mₑ": {"at 5° from c": 7.7, "at 5° from the normal to the bc plane": 11, "along b": "over 50"}, "hole_density_of_states_mass_mₑ": 11, "effective_density_of_valence_states_at_300_K_per_cm3": 9.4e+20, "valence_top_at": "zone-boundary point k = (0.5, 0.5, −0.5)", "distance_to_the_next_valence_band_eV": 0.0}, "structure": {"cell": {"a": 7.245, "b": 12.688, "c": 13.755, "beta": 90.21}, "sites": [["Ba", "8f", 0.1996, 0.0179, 0.1204], ["Mg", "4e", 0, 0.2293, 0.25], ["Mg", "4e", 0, 0.7691, 0.25], ["Mg", "8f", 0.0391, 0.235, 0.5095], ["Si", "8f", 0.1762, 0.3957, 0.6207], ["Si", "8f", 0.2142, 0.3729, 0.1337], ["O", "8f", 0.0049, 0.3204, 0.8654], ["O", "8f", 0.0762, 0.2741, 0.1138], ["O", "8f", 0.0911, 0.483, 0.1204], ["O", "8f", 0.1148, 0.1158, 0.9408], ["O", "8f", 0.1704, 0.1151, 0.2957], ["O", "8f", 0.222, 0.1418, 0.7536], ["O", "8f", 0.2514, 0.1394, 0.486]], "relaxed_in": "r²SCAN", "starting_structure": "a measured one from the Crystallography Open Database"}, "ground_state": {"method": "r²SCAN", "program": "dft", "energy_above_hull_meV_per_atom": 3, "magnetic_order": "none"}, "notes_on_the_results": {"notes": ["Holes, whose edge lies at the zone-boundary point k = (0.5, 0.5, −0.5): 7.72 mₑ at 5° from c, 10.9 at 5° from the normal to the bc plane and 51 along b, with a harmonic mean of 12.5. Their density-of-states mass, with all bands and valleys, is 11.2 mₑ. At the edge's own wavevector, the next band lies 0.09 eV lower. Among the states within 0.1 eV of the edge, that vertical distance falls to zero."]}, "run_times": {"this_property": ["r²SCAN single point with band energies, 6 runs (48 atoms, 16 k-points): from 23 s (bands at 34 k-points) to 1.8 min (bands at 256 k-points) on 16 vCPUs (AMD EPYC), summing to 7.1 min.", "BoltzTraP2, band interpolation and Boltzmann transport (48 atoms, 16 bands, 535 irreducible k-points): 21 s on 4 vCPUs (AMD EPYC).", "Together these used 1.9 vCPU-hours."]}}